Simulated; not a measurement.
{"fragment": "CHCN", "formula": "C2HN", "face": "η₂-CuAl(001)", "about": "Part of a network of reactions for the thermal atomic layer deposition of CuAl on itself. The slab was cut from the crystal at rev-vdW-DF2's lattice (a = 12.064, b = 4.085, c = 6.914 Å), and is 11.3 Å thick, with its lowest 70% of atoms held and Al and Cu outermost. That cell is monoclinic, with β = 124.9°. In rev-vdW-DF2 it had the lowest surface energy of 43 endings of 6 low-index faces that aren't polar, each in its smallest cell, at chemical potentials midway between those of the film's equilibria with its two neighbouring solids. In rev-vdW-DF2's tests of this slab with Cl, CO and an adatom, a finer k-mesh than the energies' moved an energy of adsorption by up to 0.02 eV (1.6%), a wider cell (where the site was the same) by 0.01 eV (1.1%), and more held layers by 0.05 eV (3.6%), where the percentages are of those energies' mean size. The film is taken to be this form of the crystal, though it may grow in another, or be amorphous.", "method": "Plane-wave PAW DFT. rev-vdW-DF2 made the structures and vibrations, from starts that learned potentials proposed, and r²SCAN+rVV10, optB88-vdW and RPBE are single points on those structures. optB88-vdW is close kin to rev-vdW-DF2, so their agreement shows little, and RPBE has no dispersion, so it binds large fragments too weakly. A star marks what is adsorbed. Each fragment is alone in its cell on a clean face, where a film that grows is crowded and rough. Energies are electronic, with no zero-point energy unless they say so. The slab is Al60Cu55, with its lowest 80 atoms held, in a cell of 1.23 nm² by 27.5 Å, with a dipole correction. Its k-mesh is 2×2 shifted for structures and 3×3 shifted for energies, which are extrapolated from a Gaussian smearing of 0.2 eV. Each energy had a search for lower electronic states. rev-vdW-DF2's also tested for a magnet, and the other methods have spin only where it found one. Free molecules and solids were relaxed in rev-vdW-DF2 too, in cells and meshes of their own, and each method has one cutoff for them and the slab. Atoms count as bonded within 1.22 times the sum of their covalent radii plus 0.1 Å, and hollows of different stacking aren't told apart. Wavenumbers are with the slab held still, so by the reduced mass the stretch of a bond to one of its atoms is too low, by up to about half where that atom is much the lighter.", "search": "The learned potential PET-MAD relaxed 112 starts, which were made by docking it at random sites. It then tried 64 changes to the lowest. Another learned potential relaxed 144 more starts. DFT relaxed 5 of the proposed structures.", "known_errors": ["Against 9 binding energies of H, O and small molecules on Ru, Rh and Ir, derived from measurements, the mean absolute error was 0.33 eV (29% of the mean size) in rev-vdW-DF2, 0.49 (43%) in r²SCAN+rVV10, 0.33 (29%) in optB88-vdW and 0.29 (25%) in RPBE. In rev-vdW-DF2, all of them were too strong. RPBE's error is mostly that of NH₃ and two alkanes, which it binds too weakly or not at all. In rev-vdW-DF2, 7 differences between them of over 0.2 eV (0.61 on average) were 25% off, and 100% had the right sign. So rev-vdW-DF2 missed our pass mark (0.2 eV and 25%, with differences under 50% off and 85% right in sign). Trends between faces are barely tested. No measured case had a halogen, a precursor or a large ligand, or was on Mo or a compound.", "A random 75 early fragments were searched again, about three times as hard and from another seed. In rev-vdW-DF2 that found a state over 0.1 eV lower (3% of a mean formation energy) in 6 of them, by at most 0.8 eV. The larger ones among them had had about 50 to 65 starts on PET-MAD, where later ones have 112."], "first_starts_that_became_something_else_on_PET-MAD": {"CCHN*": 1, "cyclo[CCHN]*": 1, "CH* + CN*": 1}, "formation_energy_eV": {"reaction": "2 CH4(g) + NH3(g) → CHCN* + 5 H2(g)", "rev-vdW-DF2": 2.61, "r²SCAN+rVV10": 3.09, "optB88-vdW": 2.36, "RPBE": 3.36, "range": "1.00 eV, 35% of their mean size (0.73 eV without RPBE)", "signs": "agree"}, "in_rev-vdW-DF2": {"bonded": "C to 2 Al; N to 1 Al", "bonds_to_the_slab_Å": {"C1–Al(s)": [2.14, 2.17], "N4–Al(s)": [1.94]}, "own_bonds_Å": {"C1–H2": 1.09, "C1–C3": 1.37, "C3–N4": 1.2}, "bader_charge_e": -1.6, "bader_charges_e": {"C1": -0.88, "H2": 0.07, "C3": 0.73, "N4": -1.52}, "work_function_eV": {"clean": 4.09, "with_it": 4.21}, "largest_move_of_a_slab_atom_Å": 0.63, "poses_and_their_eV_above_it_on_the_structures_mesh": [["C to 2 Al; N to 1 Al", 0.0], ["C to 1 Al and 1 Cu; N to 1 Al", 0.18], ["C to 1 Al; N to 2 Al", 0.21], ["C to 1 Al and 1 Cu; C to 1 Al; N to 1 Al", 0.43]], "structure_Å": "C1 0.00 0.00 1.67; H2 -0.76 -0.10 2.45; C3 1.32 -0.12 2.01; N4 2.51 -0.24 1.94; Al(s) -0.22 1.62 0.23; Al(s) -0.11 -1.54 0.20; Al(s) 3.27 -0.11 0.15"}, "run_times": ["a search for a fragment's poses with the learned potential PET-MAD (119 atoms): 605 s on 16 vCPUs (Intel Xeon).", "relaxations with a learned potential, and not DFT (119 atoms): 19 s on one shared H100.", "rev-vdW-DF2 relaxation of a slab, 6 runs (115 to 119 atoms): 109 to 151 s each on 16 vCPUs (AMD EPYC, Intel Xeon).", "rev-vdW-DF2 single point on a slab, with a search for lower electronic states, 3 runs (115 to 119 atoms): 61 to 696 s each on 16 vCPUs (AMD EPYC, Intel Xeon).", "r²SCAN+rVV10 single point on a slab, with a search for lower electronic states, 2 runs (115 to 119 atoms): 171 to 402 s each on 16 vCPUs (AMD EPYC).", "optB88-vdW single point on a slab, with a search for lower electronic states, 2 runs (115 to 119 atoms): 97 to 266 s each on 16 vCPUs (Intel Xeon).", "RPBE single point on a slab, with a search for lower electronic states, 2 runs (115 to 119 atoms): 43 to 124 s each on 16 vCPUs (AMD EPYC, Intel Xeon).", "rev-vdW-DF2 force constants of an adsorbate by finite differences in the DFT code (119 atoms): 557 s on 16 vCPUs (AMD EPYC)."]}